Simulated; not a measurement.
{"property": "formation energy and charge levels of a defect in a 2D semiconductor or insulator", "host": "monolayer phosphorene (black phosphorus)", "formula": "P", "defect": "an adatom of Te", "symbol": "Te_ad", "series": ["Adatoms on monolayer phosphorene, with what is put in changing", "Monolayers with Te as an adatom, with the host changing"], "method": "Plane-wave PAW DFT in our DFT code, on a free-standing monolayer that repeats only in its plane, with no symmetry and no vibrations. r²SCAN+rVV10 made 84 rough relaxations in a cell of 48 sites at one k-point, from different sites, remade bonds, random moves and net spins, and from the lowest neutral shapes among 120 relaxations in a learned potential. The search had no starts from the learned potential PET-MAD. In 3,051 other cases its starts gave a neutral form over 0.1 eV (4% of a typical gap) below the other first starts' in 1.0%, and such a form of another defect in 2.4%. That test covered only neutral states. r²SCAN+rVV10 relaxed the lowest few at each charge in the main cell of 144 sites at Γ, and HSE06, which has no dispersion here, relaxed the lowest few of those, and each charge's shape at the next. r²SCAN+rVV10 also tried HSE06's lowest. rev-vdW-DF2 relaxed only r²SCAN+rVV10's lowest, or failing that HSE06's. Each of these three functionals has its own lattice, which is held. Forces were brought under 0.025 eV/Å. The charges from −2 to +2 were tried. The screened hybrid is a single point on HSE06's structure. It is r²SCAN with a share of exact exchange that follows the sheet's calculated screening, from 7% at short range to 100% at long range. Spin–orbit coupling is only in the values that name it, which are single points with any moment along the normal. Each listed charge's lowest state in the main cell was tested by our DFT code's search for lower electronic states. A charged cell is corrected to a lone defect by our own form of the dielectric-slab correction (after Komsa and others, Phys. Rev. X 4, 031044), with r²SCAN+rVV10's static polarisabilities and the far atoms' potentials.", "lab_check_and_known_error": "This kind missed its lab check for levels, sites and ionisation energies, and passed it for the type of doping. The levels were measured by tunnelling in Mo and W dichalcogenides on substrates, while these sheets are free, and are themselves uncertain by 0.1 to 0.35 eV. With spin–orbit shifts added, HSE06's one-electron levels missed 21 measured depths by 0.30 eV on average (14% of the gap, against a mark of 10%), mostly by being shallower, and ordered 87% of clearly different pairs rightly. Its charge transition levels missed 12 by 0.29 eV (15%), the screened hybrid's by 0.27 (14%), and both ordered only 55% rightly. HSE06 had the measured type of doping in 24 of 26 cases, and the site, shape or spin in 10 of 14, some of them measured on thicker crystals, and two hosts' ionisation energies missed by 3% on average. Before doubtful measurements were set aside those were 25 of 29, 10 of 15 and, for three hosts, 6%. No formation energy was checked against a measurement. In r²SCAN+rVV10, and mostly in Mo and W dichalcogenides, a cell about twice as large moved formation energies and levels by 0.02 eV on average (under 1% of the mean energy or gap), though a shallow carrier's can move by 0.2. In that functional VASP repeated 49 formation energies to 0.02 eV on average (0.7% of their mean size), and 99 levels to under 0.01 eV (0.3% of the gap). In 59 cases from across this kind, a search with three times the starts found an HSE06 state that was over 0.1 eV lower (4% of a typical gap) at 10 of 195 charges, by up to 0.85 eV, though at none in a Mo or W dichalcogenide.", "definitions": "A defect counts as named while its guests stay near their sites and no other atom leaves its own by most of a bond. Other defects of the same atoms, such as swaps, weren't searched in full. Charge transition levels are thermodynamic, between the lowest shapes and spins found at each charge, and include the weakly screened energy of charging a sheet in vacuum. Of the band gaps, only the screened hybrid's and G₀W₀'s have that energy too, so a level just beyond another method's edge (a negative depth) can be inside a free sheet's gap. The screened hybrid's depths can be a few tenths of an eV too large, as its gap is mostly wider than G₀W₀'s and lacks spin–orbit coupling. A substrate or a dielectric would narrow the gap, and make donors and acceptors shallower. A carrier spreads over the cell if its mean weight on the outer half of the atoms is over 60% of that on all. A charge that is only such a carrier isn't counted, and a method that doesn't hold a charge has no value for its levels. A defect that is positive at mid-gap acts as a donor, and one that is negative as an acceptor, while a neutral one may still be a deep trap. There two charges are given where a level lies within 0.1 eV, and a neutral defect's spread carrier counts as given up. The screening length is 2π times the in-plane polarisability. One-electron levels are Kohn–Sham eigenvalues above that method's valence band, aligned by the far atoms with no charge correction. They're among the ten bands on either side of the last filled one, less those that spread over the cell. Without spin or spin–orbit coupling each holds two electrons. HSE06's solid reservoirs have r²SCAN+rVV10's cells, which are scaled to its own minimum unless they hold layers, chains or molecules. In a limit that is rich in one of the host's elements, the monolayer sets the other's, and no further compound is considered. A method in which the monolayer is unstable against its elements has no such limits. Heights count from the bent sheet, and nearest atoms are in Å from the defect's middle, with z along the normal. Moments are Hirshfeld's. A small v is a vacancy.", "notes": ["In r²SCAN+rVV10 the level to the charge +2 lies well inside the valence band, and isn't listed.", "At the charge +1, r²SCAN+rVV10 didn't hold a further hole at the defect.", "At the charge -1, r²SCAN+rVV10 didn't hold a further electron at the defect.", "In r²SCAN+rVV10 the level to the charge -2 lies well inside the conduction band, and isn't listed."], "host_values": {"lattice_constants_Å": {"HSE06": [3.284, 4.583], "r²SCAN+rVV10": [3.288, 4.587], "rev-vdW-DF2": [3.309, 4.541]}, "bonds_in_HSE06_Å": {"P–P": [2.2, 2.23]}, "band_gap_eV": {"HSE06": 1.6, "screened hybrid": 2.15, "r²SCAN+rVV10": 1.03, "rev-vdW-DF2": 0.78, "r²SCAN+rVV10 with spin–orbit coupling": 1.03, "G₀W₀ from r²SCAN, on HSE06's structure": 2.18}, "valence_band_from_the_vacuum_eV": {"HSE06": -5.46, "screened hybrid": -5.76, "r²SCAN+rVV10": -5.2, "rev-vdW-DF2": -5.16, "r²SCAN+rVV10 with spin–orbit coupling": -5.2}, "static_screening_length_in_r²SCAN+rVV10_Å": 32.4}, "formation_energy_when_neutral_eV": {"from solid Te (P3_121)": {"HSE06": 0.82, "r²SCAN+rVV10": 0.86, "rev-vdW-DF2": 0.86}}, "energy_released_as_the_free_neutral_atom_joins_the_sheet_eV": {"HSE06": 1.36, "r²SCAN+rVV10": 1.64, "rev-vdW-DF2": 1.79}, "charge_with_the_Fermi_level_at_mid_gap": {"HSE06": "0", "screened hybrid": "0", "r²SCAN+rVV10": "0", "rev-vdW-DF2": "0"}, "charges_stable_within_the_gap": {"HSE06": [0], "screened hybrid": [0]}, "charge_transition_levels": [], "agreement_of_the_methods": "HSE06, r²SCAN+rVV10 and rev-vdW-DF2 agree on the sign of the formation energy from the elements, and span 0.04 eV, or 5% of the largest. HSE06, screened hybrid, r²SCAN+rVV10 and rev-vdW-DF2 agree on its charge at mid-gap.", "states": [{"charge": 0, "method": "HSE06", "net_spin_μB": 0, "structure": "One Te lies 2.18 Å beyond the sheet's outer plane of atoms, in line with a site of P on the sheet's far side along the normal, with 1 P at 2.33 Å. The sheet bends by 0.3 Å across the cell.", "Bader_charges_e": ["Te -0.09"], "one_electron_levels_in_the_gap_eV": {"HSE06": [], "r²SCAN+rVV10 with spin–orbit coupling": []}, "nearest_atoms": ["Te 0.00 0.00 3.47", "P 0.00 0.89 1.31", "P 1.71 2.29 1.22", "P -1.71 2.29 1.22", "P 1.67 -2.54 1.33", "P -1.67 -2.54 1.33"]}], "lowest_neutral_shapes_of_the_search": [{"method": "r²SCAN+rVV10, roughly, in the small cell", "above_the_lowest_eV": 0.0, "net_spin_μB": 0, "structure": "One Te lies 2.15 Å beyond the sheet's outer plane of atoms, in line with a site of P on the sheet's far side along the normal, with 1 P at 2.34 Å."}, {"method": "r²SCAN+rVV10, roughly, in the small cell", "above_the_lowest_eV": 1.15, "net_spin_μB": 0, "structure": "One Te lies 1.93 Å beyond the sheet's outer plane of atoms, bridging two atoms, with 2 P at 2.45 Å. Of the host's atoms, these have drawn apart: P–P from 2.21 to 3.66 Å. The sheet bends by 0.2 Å across the cell."}, {"method": "r²SCAN+rVV10, roughly, in the small cell", "above_the_lowest_eV": 1.31, "net_spin_μB": 0, "structure": "One Te lies 1.61 Å beyond the sheet's outer plane of atoms, bridging two atoms, with 2 P at 2.43 and 2.55 Å. Of the host's atoms, these have drawn apart: P–P from 2.21 to 3.05 Å. The sheet bends by 0.3 Å across the cell."}], "run_times": ["r²SCAN+rVV10 single point in our DFT code (48 atoms): 12 s on 4 vCPUs (AMD EPYC).", "r²SCAN+rVV10 rough relaxations of the search, up to eight in turn, in our DFT code, 16 runs (49 atoms): 35 to 880 s each on 4 vCPUs (AMD EPYC 9755).", "relaxations with a learned potential, and not DFT (49 atoms): 7 s on one shared H100.", "r²SCAN+rVV10 single point in our DFT code, 3 runs (144 to 145 atoms): 32 to 97 s each on 16 vCPUs (AMD EPYC, AMD EPYC 9755).", "r²SCAN+rVV10 relaxation in our DFT code, 8 runs (145 atoms): 148 to 1,007 s each on 16 vCPUs (AMD EPYC 9755).", "HSE06 single point in our DFT code (144 atoms): 13 s on one H200.", "HSE06 relaxation in our DFT code (145 atoms): 12 s on one H100.", "HSE06 search for a lower electronic state in our DFT code (145 atoms): 36 s on one H100.", "r²SCAN+rVV10 search for a lower electronic state in our DFT code (145 atoms): 206 s on 16 vCPUs (AMD EPYC 9755).", "screened hybrid single point in our DFT code (144 atoms): 35 s on one H200.", "screened hybrid single point with a search for a lower electronic state in our DFT code (145 atoms): 49 s on one H100.", "rev-vdW-DF2 single point in our DFT code (144 atoms): 20 s on 16 vCPUs (AMD EPYC).", "rev-vdW-DF2 relaxation with a search for a lower electronic state in our DFT code (145 atoms): 204 s on 16 vCPUs (AMD EPYC 9755).", "r²SCAN+rVV10 spin–orbit single point in our DFT code (144 atoms): 10 s on one H100.", "r²SCAN+rVV10 spin–orbit single point with a search for a lower electronic state in our DFT code (145 atoms): 12 s on one H100."]}